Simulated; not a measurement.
{"formula": "Nb6AlSn", "space_group": "Pm-3", "property": "orbital make-up of the electronic states", "method": {"name": "r²SCAN, with Löwdin's projections of the states", "program": "our DFT code", "known_error": "In our tests on 61 crystals, our DFT code and VASP agreed within 0.05 eV on a centre and 1 point on a share nine times in ten, but another choice of orbitals often changes a share by 10 to 60% of itself, and typically moves a centre by 0.1 eV, or by 0.3 for an early metal's d and 0.7 for a metal's p."}, "notes": ["Our DFT code projects the states on free atoms' orbitals, made orthogonal by Löwdin's method, and our own script averages over energy, so counts and shares are approximate.", "A shell's centre is the mean energy of the middle 80% of its filled states, over all its element's atoms, and its marks are the means around their 10% and 90% points. Its count includes its share of the bonds, so a formally empty shell has one too.", "Energies are from the Fermi level, and states are counted down to −17 eV. A shell may have gaps between its marks, so its centre is a mean and needn't be a level. Weight in a distant band can pull a mark far out, and the centre too.", "Densities of states are of both spins, and are converged to about 5%, except beside narrow peaks and in dips. Those at the Fermi level are averaged over about 0.1 eV, so beside a steep edge they take in its tail.", "The rest of the states lies in shells that aren't named, such as most elements' outer s, or in no orbital, as between the atoms. Most metals' empty p shells aren't projected on, so their neighbours' counts and shares take in part of that weight.", "These states are calculated without spin–orbit coupling, which would split Sn 5p."], "caution": "The crystal's structure or ground state is in some doubt; see the notes after the results.", "structure": {"cell": {"a": 5.245}, "sites": [["Nb", "6f", 0.2411, 0, 0.5], ["Al", "1a", 0, 0, 0], ["Sn", "1b", 0.5, 0.5, 0.5]], "relaxed_in": "r²SCAN", "starting_structure": "a calculated one from the Materials Project"}, "values": {"filled_shells": {"Nb 4d": {"electrons_per_atom": 4.3, "centre_eV": -1.79, "lower_mark_eV": -4.0, "upper_mark_eV": -0.3}, "Al 3p": {"electrons_per_atom": 2.2, "centre_eV": -2.41, "lower_mark_eV": -4.3, "upper_mark_eV": -0.7}, "Sn 5s": {"electrons_per_atom": 1.2, "centre_eV": -8.43, "lower_mark_eV": -8.9, "upper_mark_eV": -5.4}, "Sn 5p": {"electrons_per_atom": 2.8, "centre_eV": -3.23, "lower_mark_eV": -4.5, "upper_mark_eV": -1.0}}, "states_at_the_fermi_level_per_eV_per_atom": 1.29, "mean_states_per_eV_per_atom_in_ranges_from_the_fermi_level": {"−1.5 to 0 eV": 1.0, "−0.3 to 0 eV": 1.29, "0 to 0.3 eV": 1.03, "0 to 1.5 eV": 0.56}, "shares_at_the_fermi_level_percent": {"Nb 4d": 83, "Al 3p": 4, "Sn 5p": 3, "the rest": 9}, "states_at_the_fermi_level_per_eV_per_atom_of_its_element": {"Nb 4d": 1.43, "Al 3p": 0.43, "Sn 5s": 0.039, "Sn 5p": 0.33}}, "ground_state": {"method": "r²SCAN", "program": "our DFT code", "energy_above_hull_meV_per_atom": 23, "magnetic_order": "ferromagnetic", "kind_of_order_is_decided_in_this_method": false}, "notes_on_the_results": {"notes": ["Within 1.5 eV of the Fermi level the density of states, per eV and atom and averaged over about 0.1 eV, is highest (1.46) at −0.55 eV. It stays above half of that from −0.72 to +0.33 eV. Within 1.5 eV of the Fermi level it is lowest (0.32) at +0.60 eV.", "The remaining notes are on the crystal's structure and ground state.", "The magnetic order is undecided, since the lowest states are too close to rank with confidence. DFT often gives a metal weak moments that the real one lacks, so this one's may not be real."]}, "run_times": {"this_property": ["Our DFT code, r²SCAN single point with density of states, 3 runs (8 atoms, 13×13×13 k-mesh for the density of states, spin-polarised): from 19 s (7×7×7 k-mesh) to 43 s (10×10×10 k-mesh) on 16 vCPUs (AMD EPYC), summing to 85 s."]}}